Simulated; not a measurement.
{"formula": "Fe2OF3", "space_group": "Cm", "property": "effective masses", "method": {"name": "r²SCAN+U without spin–orbit coupling or phonons, as the bare bands' conductivity masses, averaged over each edge's carriers at 300 K", "program": "The DFT code and BoltzTraP2 26.3.1"}, "notes": ["A carrier's mass is the harmonic mean over directions.", "The distance to the next band is the least at one k-point, among the states within 0.1 eV of the edge.", "A density-of-states mass is that of one band with both spins which would hold as many carriers.", "The moments are held in their order, which a real crystal may have lost at 300 K. Another order, even of nearly the same energy, can halve or double a heavy mass.", "Values are capped at 50 mₑ. A heavier mass is only rough, and the interpolation's noise can make it far too light.", "These masses can depend strongly on the U, and with the same U two codes differed by a quarter in one of our tests. Real carriers in such a crystal may hop as small polarons, which are left out.", "Coordinates of k are in the reciprocal axes of the conventional cell.", "The remaining notes are on the crystal's structure and ground state.", "In our tests on five chlorides and bromides, the gap in r²SCAN with a U was up to 1.5 eV too narrow. We have tested no fluoride, whose gap may be several eV too narrow.", "r²SCAN+U can choose the wrong magnetic order, or give one to a crystal that really has none."], "caution": "Some of these results are doubtful; see the notes after them.", "structure": {"cell": {"a": 8.957, "b": 6.887, "c": 6.228, "beta": 133.19}, "sites": [["Fe", "2a", 0, 0, 0], ["Fe", "2a", 0.0032, 0, 0.5089], ["Fe", "2a", 0.4623, 0, 0.7145], ["Fe", "2a", 0.539, 0, 0.2977], ["O", "2a", 0.1814, 0, 0.4263], ["O", "2a", 0.8275, 0, 0.5945], ["F", "2a", 0.2268, 0, 1.0004], ["F", "2a", 0.7834, 0, 0.0225], ["F", "4b", 0.0021, 0.3072, 0.5258], ["F", "4b", 0.0028, 0.3042, 0.993]], "relaxed_in": "r²SCAN+U (U = 2.5 eV on Fe)", "starting_structure": "a calculated one from the Materials Project"}, "values": {"electron_mass_mₑ": "over 50", "electron_masses_by_direction_mₑ": {"along b": "over 50", "at 12° from a": "over 50", "at 12° from the normal to the ab plane": "over 50"}, "electron_density_of_states_mass_mₑ": 38, "effective_density_of_conduction_states_at_300_K_per_cm3": 5.8e+21, "conduction_bottom_at": "zone-boundary point k = (1, 0, −0.5)", "distance_to_the_next_conduction_band_of_its_spin_eV": 0.08, "distance_to_the_conduction_bottom_of_the_other_spin_eV": 0.02, "hole_mass_mₑ": "over 50", "hole_masses_by_direction_mₑ": {"at 11° from the normal to the ab plane": "over 50", "along b": "over 50", "at 11° from a": "over 50"}, "hole_density_of_states_mass_mₑ": 23, "effective_density_of_valence_states_at_300_K_per_cm3": 2.7e+21, "valence_top_at": "zone-boundary point k = (0, 0, 0.5)", "distance_to_the_next_valence_band_of_its_spin_eV": 1.19, "distance_to_the_valence_top_of_the_other_spin_eV": 0.12}, "ground_state": {"method": "r²SCAN+U", "program": "dft", "energy_above_hull_meV_per_atom": 47, "magnetic_order": "ferrimagnetic"}, "notes_on_the_results": {"notes": ["Electrons, whose edge lies at the zone-boundary point k = (1, 0, −0.5): 220 mₑ along b, 240 at 12° from a and 590 at 12° from the normal to the ab plane, with a harmonic mean of 290. Their density-of-states mass, that of one band with both spins which would hold as many carriers as all their valleys do, is 37.7 mₑ. At the edge's own wavevector, the next band of its spin lies 0.13 eV higher. Among the states within 0.1 eV of the edge, that vertical distance falls to about 0.08 eV. The other spin's edge lies about 0.02 eV higher.", "Holes, whose edge lies at the zone-boundary point k = (0, 0, 0.5): 68 mₑ at 11° from the normal to the ab plane, 83 along b and 350 at 11° from a, with a harmonic mean of 100. Their density-of-states mass, that of one band with both spins which would hold as many carriers as all their valleys do, is 22.7 mₑ. At the edge's own wavevector, the next band of its spin lies 1.32 eV lower. Among the states within 0.1 eV of the edge, that vertical distance falls to about 1.19 eV. The other spin's edge lies about 0.12 eV lower.", "The remaining notes are on the crystal's structure and ground state.", "Another structure of this formula, one from the Materials Project in space group Amm2, lies 18 meV per atom below the crystal.", "Its opposed Fe moments are equal, as in an antiferromagnet, and it counts as ferrimagnetic only because no symmetry relates their sites."], "on_the_method": {"known_error": "We have no test on magnets or on bands as narrow as its electrons' and holes', whose masses depend strongly on the functional and the U, and whose real carriers often hop as small polarons."}}, "run_times": {"this_property": ["r²SCAN+U single point with band energies, 5 runs (12 atoms, 294 k-points, spin-polarised): from 12 s (bands at 40 k-points) to 48 s (bands at 320 k-points) on 16 vCPUs, summing to 2.5 min.", "BoltzTraP2, band interpolation and Boltzmann transport (12 atoms, 9 bands, 116 irreducible k-points): 6 s on 4 vCPUs (AMD EPYC).", "Together these used 41 vCPU-minutes."]}}